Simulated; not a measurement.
{"material": "amorphous SiO₂/largely crystalline HfO₂ with an oxide layer of 75% Ta and 25% Dy", "family": "dipole layers between amorphous silica and largely crystalline hafnia", "design": {"dopant": "Dy", "codopant": "Ta", "share": 75}, "added_cations_1e14_per_cm2": {"Dy": 1.81, "Ta": 5.44}, "method": "Learned potentials made this structure. NEP89 quenched the two films, and PET-MAD relaxed them, and then, with every mass set to 25 u, melted the middle of the stack at 5000 K, held it at 3200 K for 4.5 ps, cooled it to 1400 K in 9 ps and then to 100 K, and relaxed it. r²SCAN in our DFT code at 500 eV (PAW, Γ point, dipole correction) then relaxed it for up to 12 steps, towards 0.12 eV/Å. Atoms tagged 0 stayed where the potentials put them, and those tagged 2 moved as one body. The undoped stacks' and crystalline oxides' values were calculated beforehand in our DFT code, with the same PAW files. A threshold shift is the vacuum step of a blank, which is the same stack with a layer of HfO₂, less this stack's. The learned potential is poor for open 4f shells, so it melted Y in place of Dy, and only the DFT relaxation tells the two apart. There Dy is trivalent, with its 4f electrons held in the core, so their levels are left out of the gap.", "check_against_measurements": "This method missed its check: for six elements, differences between mean shifts were 0.32 V off, where 0.25 was allowed and predicting no change gives 0.44. That supports a large change's direction, and not its size. The other quantities are unchecked. Measured with Dy alone, in other stacks: about −0.25 V from a 1 nm cap, of which an unknown share reached the interface (Van Elshocht et al., Journal of Vacuum Science and Technology B 27, 209, 2009).", "limits": "There is no silicon channel, gate metal or fixed charge, and the layer was put at the interface by hand. The potentials have no explicit long-range electrostatics. PET-MAD's energies favour large dipoles more than r²SCAN's do, so it probably exaggerates differences between layers. The slab's free faces can set its gap. The melt's height is fixed by an assumed volume for each oxide, which the added thickness mostly repeats.", "note": "This is one small glass. Its step scatters from glass to glass by 0.6 to 1.2 V, depending on the layer, so only the mean of many is a prediction. A state's shares are as our DFT code divides it among the atoms, and another division would give other shares.", "caution": "Some of these results are doubtful; see the notes after them.", "zero_of_the_shifts": "The blank only adds HfO₂ to HfO₂, which should shift nothing, yet its vacuum step lies 0.26 ± 0.05 V from that of the stack with no layer, for an unknown cause. So the zero of these shifts is unsure by about that much, and those from the blank were mostly more negative than the measured ones. This layer's mean shift is negative from the blank and positive from the stack with no layer, so the calculation doesn't show which way it moves a threshold.", "threshold_shift_of_all_cells_V": {"mean": -0.129, "standard_error": 0.079, "cells": 127, "mean_from_the_stack_with_no_layer": 0.136}, "r2SCAN": {"vacuum_step_hafnia_less_silica_eV": -1.402, "slab_gap_eV": 3.344, "highest_filled_state_shares": {"O": 0.94, "Si": 0.01, "Hf": 0.03, "Dy": 0.0, "Ta": 0.02}, "lowest_empty_state_shares": {"O": 0.38, "Si": 0.0, "Hf": 0.16, "Dy": 0.01, "Ta": 0.46}, "threshold_shift_V": 0.434, "largest_force_left_eV_per_angstrom": 1.088, "dopants": {"Dy": {"effective_coordination_number": 4.3, "oxygen_bond_angstrom": 2.201, "share_of_its_oxygens_on_Si": 0.44, "share_of_its_oxygens_on_Hf": 0.33}, "Ta": {"effective_coordination_number": 4.55, "oxygen_bond_angstrom": 1.917, "share_of_its_oxygens_on_Si": 0.19, "share_of_its_oxygens_on_Hf": 0.59}}, "Si_O_Si_bridges": 43, "oxygens_on_one_Si": 10, "O_O_bonds": 0}, "structure_from_the_learned_potentials": {"cell_angstrom": [10.5, 10.5, 30.0], "elements": "O O O Si O O Si O O Si Si Si O O Si Si O Si O Si O Si Si Si O O Si O Si O O O Si Si O O Si O O Si O O Si O O O O O O O O O O Si O Si Si O O Si O O O O O O O O Si O O O O Hf Hf O O O O O O O O Hf Hf O O Hf O O O Hf O O O O Hf Hf O O O O Hf O Hf O O O Hf O Hf Hf O O O O O Hf Hf Hf O O O Hf Hf O O Hf O Hf O O O Hf O Hf O O O O Hf O Hf O O Dy O O Ta O O O O O O O O O Ta Ta O Ta Dy O O Ta O Ta O O", "tags": "01101111001111000100001000001101110101111011110100001100111001111000101021211221222121121211111111222211122221221211122112212211122222112112221111111111111111111111111111", "positions_angstrom": [[9.99, 1.163, 5.574], [6.693, 1.172, 10.952], [5.496, 8.247, 14.061], [6.334, 0.602, 7.363], [10.483, 8.458, 9.496], [9.236, 6.79, 11.078], [9.668, 5.252, 10.883], [9.452, 1.155, 13.645], [8.33, 4.993, 8.066], [7.31, 4.896, 9.33], [0.159, 1.457, 9.364], [4.235, 8.674, 10.047], [7.865, 9.093, 10.551], [0.405, 5.329, 9.838], [10.016, 8.405, 7.954], [2.273, 7.023, 7.184], [2.165, 5.665, 6.286], [7.782, 7.489, 10.918], [5.89, 4.426, 8.65], [10.462, 2.546, 6.363], [2.137, 4.033, 8.355], [7.879, 7.685, 6.14], [4.176, 7.969, 12.979], [8.198, 4.75, 6.449], [9.816, 9.944, 7.453], [5.176, 10.099, 6.811], [4.969, 8.501, 7.033], [7.59, 0.715, 6.345], [3.641, 2.012, 13.645], [6.992, 6.433, 9.926], [8.616, 7.689, 7.578], [5.944, 5.13, 13.381], [2.445, 6.921, 15.08], [1.181, 9.404, 10.104], [2.608, 6.528, 8.709], [8.376, 4.309, 10.442], [9.007, 10.452, 6.128], [0.882, 6.506, 14.492], [4.502, 7.73, 11.39], [7.751, 0.184, 10.131], [3.91, 2.106, 10.426], [3.49, 7.952, 6.589], [7.14, 8.349, 13.734], [0.906, 9.786, 11.617], [9.199, 0.961, 9.985], [4.823, 1.454, 12.694], [8.546, 9.016, 5.377], [3.49, 9.396, 13.29], [6.987, 0.029, 8.728], [0.841, 7.789, 7.233], [8.214, 6.169, 5.606], [1.482, 3.083, 6.002], [4.726, 10.144, 10.524], [5.051, 1.102, 11.117], [6.249, 7.796, 6.295], [5.566, 3.624, 7.251], [1.975, 5.184, 9.466], [7.194, 7.444, 12.414], [1.035, 2.394, 10.417], [2.477, 4.132, 6.77], [10.492, 2.224, 7.945], [10.156, 4.701, 12.337], [1.174, 0.227, 9.159], [2.642, 8.763, 9.846], [8.08, 7.78, 14.956], [5.664, 2.043, 7.564], [4.088, 3.887, 6.623], [4.992, 8.235, 8.622], [2.522, 2.823, 10.965], [6.736, 4.058, 6.202], [2.673, 4.45, 10.766], [9.41, 3.754, 6.019], [3.505, 0.306, 22.61], [6.003, 9.341, 18.726], [2.092, 5.562, 23.094], [0.007, 4.393, 17.149], [2.216, 9.11, 20.983], [8.713, 2.064, 24.574], [8.715, 9.06, 24.575], [2.541, 5.555, 20.999], [0.977, 0.313, 22.809], [6.228, 3.814, 22.81], [0.655, 9.064, 24.621], [7.378, 3.731, 20.03], [10.009, 0.312, 24.202], [8.718, 4.847, 15.085], [5.406, 7.991, 17.26], [2.093, 9.062, 23.095], [2.152, 4.44, 18.683], [8.714, 5.564, 24.577], [10.469, 9.812, 17.348], [3.394, 3.922, 20.147], [7.611, 1.958, 20.989], [8.346, 10.195, 16.105], [7.466, 5.528, 20.97], [5.907, 0.389, 14.89], [3.275, 7.359, 20.402], [9.169, 0.897, 17.671], [8.756, 7.307, 22.617], [3.463, 9.06, 24.568], [8.757, 0.308, 22.618], [0.654, 2.063, 24.622], [8.566, 3.912, 16.942], [3.652, 2.536, 17.623], [0.737, 5.963, 18.258], [6.229, 0.315, 22.809], [3.503, 3.81, 22.611], [0.975, 3.812, 22.806], [4.756, 7.312, 24.196], [10.23, 0.736, 19.466], [7.345, 9.064, 23.102], [2.091, 2.064, 23.094], [7.393, 9.094, 20.971], [5.902, 2.063, 24.623], [4.633, 8.828, 20.082], [3.344, 6.752, 13.688], [2.75, 2.144, 20.819], [4.756, 0.312, 24.195], [10.009, 3.812, 24.2], [8.642, 0.171, 20.584], [5.062, 0.062, 17.266], [0.978, 7.312, 22.808], [6.23, 7.314, 22.811], [0.924, 9.46, 19.122], [4.756, 3.812, 24.195], [5.903, 5.562, 24.623], [9.848, 8.868, 20.315], [4.297, 9.832, 15.2], [6.499, 2.752, 16.913], [7.343, 2.064, 23.101], [3.461, 2.061, 24.565], [3.463, 5.564, 24.566], [0.656, 5.561, 24.621], [10.008, 7.312, 24.2], [2.464, 0.123, 18.87], [8.531, 7.268, 20.449], [3.505, 7.308, 22.61], [5.306, 0.758, 19.652], [1.892, 7.575, 18.924], [8.754, 3.811, 22.618], [7.344, 5.563, 23.103], [5.903, 9.065, 24.622], [3.54, 0.254, 20.478], [0.207, 9.158, 14.635], [2.561, 5.776, 16.236], [0.93, 0.303, 13.407], [5.413, 3.387, 19.564], [7.66, 9.837, 13.428], [10.361, 4.949, 14.184], [2.422, 2.362, 12.574], [4.568, 6.05, 19.243], [5.709, 5.316, 16.284], [9.94, 6.109, 19.671], [2.854, 8.358, 15.694], [2.983, 0.954, 14.708], [10.214, 7.208, 16.978], [7.406, 5.033, 18.271], [7.071, 2.7, 14.226], [7.839, 0.946, 14.563], [5.894, 6.301, 17.914], [7.18, 7.549, 18.89], [9.573, 8.614, 15.901], [2.194, 3.706, 16.492], [8.625, 2.785, 18.676], [0.933, 3.583, 14.668], [5.274, 1.858, 17.981], [8.982, 2.115, 16.099], [5.879, 4.083, 14.742], [7.684, 0.067, 18.713], [4.093, 3.277, 14.585]]}, "structure_after_r2SCAN": {"cell_angstrom": [10.5, 10.5, 30.0], "elements": "O O O Si O O Si O O Si Si Si O O Si Si O Si O Si O Si Si Si O O Si O Si O O O Si Si O O Si O O Si O O Si O O O O O O O O O O Si O Si Si O O Si O O O O O O O O Si O O O O Hf Hf O O O O O O O O Hf Hf O O Hf O O O Hf O O O O Hf Hf O O O O Hf O Hf O O O Hf O Hf Hf O O O O O Hf Hf Hf O O O Hf Hf O O Hf O Hf O O O Hf O Hf O O O O Hf O Hf O O Dy O O Ta O O O O O O O O O Ta Ta O Ta Dy O O Ta O Ta O O", "tags": "01101111001111000100001000001101110101111011110100001100111001111000101021211221222121121211111111222211122221221211122112212211122222112112221111111111111111111111111111", "positions_angstrom": [[9.99, 1.163, 5.574], [6.71, 1.155, 10.926], [5.369, 8.187, 13.953], [6.334, 0.602, 7.363], [10.475, 8.466, 9.495], [9.227, 6.781, 11.096], [9.651, 5.237, 10.944], [9.462, 1.026, 13.48], [8.33, 4.993, 8.066], [7.31, 4.896, 9.33], [0.177, 1.463, 9.353], [4.206, 8.681, 9.995], [7.904, 9.08, 10.504], [0.432, 5.301, 9.944], [10.016, 8.405, 7.954], [2.273, 7.023, 7.184], [2.165, 5.665, 6.286], [7.786, 7.479, 10.849], [5.89, 4.426, 8.65], [10.462, 2.546, 6.363], [2.137, 4.033, 8.355], [7.879, 7.685, 6.14], [4.017, 8.002, 12.903], [8.198, 4.75, 6.449], [9.816, 9.944, 7.453], [5.176, 10.099, 6.811], [4.969, 8.501, 7.033], [7.59, 0.715, 6.345], [3.704, 1.989, 13.574], [7.008, 6.45, 9.842], [8.616, 7.689, 7.578], [5.817, 4.998, 12.693], [2.238, 6.959, 14.931], [1.195, 9.425, 10.023], [2.608, 6.528, 8.709], [8.362, 4.311, 10.451], [9.007, 10.452, 6.128], [0.652, 6.527, 14.429], [4.383, 7.744, 11.34], [7.778, 0.172, 10.112], [3.951, 2.111, 10.374], [3.49, 7.952, 6.589], [7.006, 8.31, 13.58], [0.984, 9.841, 11.528], [9.221, 0.962, 9.976], [4.806, 1.334, 12.627], [8.546, 9.016, 5.377], [3.353, 9.425, 13.268], [6.987, 0.029, 8.728], [0.841, 7.789, 7.233], [8.214, 6.169, 5.606], [1.482, 3.083, 6.002], [4.726, 10.135, 10.458], [5.067, 1.077, 11.054], [6.249, 7.796, 6.295], [5.566, 3.624, 7.251], [1.984, 5.18, 9.476], [7.068, 7.378, 12.292], [1.075, 2.384, 10.396], [2.477, 4.132, 6.77], [10.492, 2.224, 7.945], [10.029, 4.702, 12.446], [1.179, 0.24, 9.08], [2.636, 8.787, 9.714], [7.985, 7.762, 14.777], [5.664, 2.043, 7.564], [4.088, 3.887, 6.623], [4.992, 8.235, 8.622], [2.566, 2.822, 10.928], [6.736, 4.058, 6.202], [2.728, 4.446, 10.749], [9.41, 3.754, 6.019], [3.381, 0.156, 22.162], [5.954, 9.303, 18.46], [1.969, 5.413, 22.647], [-0.552, 4.857, 16.46], [2.1, 8.919, 20.567], [8.59, 1.914, 24.126], [8.592, 8.91, 24.128], [2.424, 5.363, 20.502], [0.854, 0.164, 22.361], [6.105, 3.665, 22.362], [0.532, 8.914, 24.173], [7.34, 3.67, 19.751], [9.886, 0.163, 23.754], [8.105, 4.741, 14.668], [5.305, 8.12, 16.824], [1.97, 8.913, 22.647], [1.814, 4.193, 18.161], [8.591, 5.415, 24.129], [10.497, 10.081, 16.737], [3.173, 3.684, 19.656], [7.56, 1.836, 20.558], [8.244, 10.204, 15.803], [7.329, 5.489, 20.575], [5.863, 0.269, 14.801], [3.149, 7.196, 19.972], [9.094, 0.964, 17.274], [8.633, 7.158, 22.169], [3.34, 8.911, 24.12], [8.634, 0.158, 22.17], [0.531, 1.914, 24.174], [8.123, 3.926, 16.622], [3.624, 2.58, 17.559], [0.624, 5.838, 17.824], [6.106, 0.166, 22.361], [3.38, 3.66, 22.164], [0.852, 3.663, 22.359], [4.633, 7.163, 23.748], [10.136, 0.62, 19.016], [7.221, 8.914, 22.654], [1.968, 1.914, 22.646], [7.272, 8.985, 20.48], [5.779, 1.913, 24.175], [4.505, 8.678, 19.665], [3.148, 6.779, 13.563], [2.527, 1.964, 20.389], [4.633, 0.162, 23.747], [9.886, 3.662, 23.753], [8.596, 0.053, 20.143], [4.887, 0.09, 17.103], [0.855, 7.162, 22.36], [6.106, 7.165, 22.363], [0.743, 9.236, 18.456], [4.633, 3.663, 23.748], [5.78, 5.413, 24.176], [9.737, 8.74, 19.794], [4.286, 9.736, 15.218], [6.357, 2.737, 16.694], [7.22, 1.914, 22.653], [3.338, 1.911, 24.117], [3.34, 5.414, 24.118], [0.533, 5.412, 24.173], [9.885, 7.162, 23.753], [2.347, -0.147, 18.382], [8.445, 7.157, 19.975], [3.382, 7.159, 22.162], [5.194, 0.626, 19.467], [1.763, 7.382, 18.542], [8.63, 3.662, 22.17], [7.22, 5.414, 22.655], [5.78, 8.915, 24.175], [3.334, 0.053, 20.026], [0.079, 9.022, 14.216], [2.399, 5.767, 16.041], [1.049, 0.254, 13.342], [5.342, 3.271, 19.384], [7.507, 9.784, 13.176], [10.111, 4.939, 14.32], [2.467, 2.361, 12.53], [4.389, 5.969, 18.631], [5.635, 5.363, 15.791], [9.797, 5.911, 19.233], [2.6, 8.368, 15.61], [3.013, 1.044, 14.71], [10.207, 7.569, 16.939], [7.109, 4.999, 18.013], [6.881, 2.542, 13.697], [7.761, 0.916, 14.224], [5.756, 6.339, 17.41], [7.11, 7.51, 18.392], [9.516, 8.682, 15.593], [2.548, 3.634, 15.982], [8.621, 2.877, 18.311], [0.809, 3.592, 14.61], [5.249, 1.825, 17.863], [8.731, 2.193, 15.731], [6.063, 4.189, 14.166], [7.567, 0.138, 18.323], [4.173, 3.327, 14.414]]}, "notes_on_the_results": {"known_limit": "Where our DFT code holds a lanthanide's 4f shell in the core, it uses pslibrary's PAW files with an added f projector. That projector was set by agreement with VASP, so a repeat in VASP isn't wholly independent. "}, "run_times": ["melt and quench of 2 cells with the learned potential PET-MAD, 64 runs (170 atoms): 2,599 to 6,915 s each on 4 vCPUs (AMD EPYC, Intel Xeon).", "r²SCAN relaxation in our DFT code, 128 runs (170 atoms): 125 to 1,267 s each on 16 vCPUs (AMD EPYC, Intel Xeon).", "HSE06 single point in our DFT code, 4 runs (170 atoms): 543 to 1,200 s each on 16 vCPUs (AMD EPYC, Intel Xeon)."]}